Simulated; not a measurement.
{"formula": "Na3NpO4(OH)2·6H2O", "space_group": "C2/c", "property": "refractive index and optical absorption", "method": {"name": "r²SCAN+rVV10 by independent particles, moved to HSE06's gap, without excitons, local fields, phonons or spin–orbit coupling", "program": "dft", "known_error": "In our tests on 54 crystals with direct gaps over 1.2 eV, it missed the refractive index measured below the gap by 3% on average, while Abbe numbers were about a quarter too high, and absorption near the edge was often only half the measured."}, "notes": ["The onsets share the error of HSE06's gap. In our three tests on gaps that end in an empty f level, HSE06 without spin–orbit coupling lay 0 to 1.1 eV above the measured optical gap.", "Coordinates of k are in the reciprocal axes of the conventional cell.", "The remaining notes are on the crystal's structure and ground state.", "Where empty 5f levels set the gap, that in r²SCAN+rVV10 can be far narrower than a hybrid functional's, and we haven't tested it against measurement.", "With spin–orbit coupling a gap in r²SCAN+rVV10 is usually too narrow, so it needn't be nearer the real one than the gap without."], "caution": "Some of these results are doubtful; see the notes after them.", "structure": {"cell": {"a": 12.942, "b": 8.737, "c": 10.919, "beta": 118.07}, "sites": [["Na", "4e", 0, 0.5818, 0.25], ["Na", "8f", 0.1286, 0.1599, 0.3843], ["Np", "4c", 0.25, 0.25, 0], ["O", "8f", 0.0622, 0.0438, 0.1682], ["O", "8f", 0.0962, 0.3795, 0.0048], ["O", "8f", 0.1329, 0.391, 0.272], ["O", "8f", 0.1551, 0.233, 0.8036], ["O", "8f", 0.1562, 0.3267, 0.5623], ["O", "8f", 0.1936, 0.0597, 0.0246], ["H", "8f", 0.0233, 0.333, 0.9903], ["H", "8f", 0.0832, 0.0598, 0.7065], ["H", "8f", 0.0996, 0.0546, 0.1092], ["H", "8f", 0.1349, 0.3827, 0.1833], ["H", "8f", 0.1311, 0.4354, 0.5436], ["H", "8f", 0.1672, 0.3019, 0.6552], ["H", "8f", 0.2035, 0.4463, 0.3361]], "relaxed_in": "r²SCAN+rVV10", "starting_structure": "a calculated one from the Materials Project"}, "values": {"refractive_index_at_long_wavelengths": 1.63, "electronic_permittivity": 2.67, "refractive_index_at_589_nm": 1.66, "refractive_index_at_589_nm_by_polarisation": {"along a": 1.58, "along b": 1.67, "perpendicular to the ab plane": 1.73}, "birefringence_at_long_wavelengths": 0.135, "birefringence_at_589_nm": 0.149, "abbe_number": 33, "onset_of_direct_absorption_at_1_per_μm_eV": 4.61, "onset_above_band_gap_eV": 0.92, "onset_of_direct_absorption_at_10_per_μm_eV": 4.72, "direct_absorption_at_589_nm_per_μm": 0, "efficiency_of_an_ideal_solar_cell_0.5_μm_thick_by_direct_absorption_percent": 0.1}, "ground_state": {"method": "r²SCAN+rVV10", "program": "dft", "energy_above_hull_meV_per_atom": 2, "magnetic_order": "none"}, "notes_on_the_results": {"notes": ["Every transition is moved up by 1.88 eV, which makes the least direct gap 3.69 eV, as in HSE06. That is also its band gap.", "The transition across r²SCAN+rVV10's least direct gap, at the zone-boundary point k = (1, 0, 0), is forbidden or nearly so: its Kane energy 2|p|²/m is under 0.01 eV. No transition at that point up to 3.0 eV higher has a mean Kane energy of 1 eV.", "Direct absorption that is under 1 per μm, but can still matter in a thick piece, begins at the least direct gap of 3.69 eV.", "Some polarisation reaches 1 per μm at 4.48 eV, and at 4.82 eV all of them do, a spread of 0.34 eV. The first polarisation lies nearly perpendicular to the ab plane and the last along a, 85° apart. In between, the strongest absorption falls back to 0.18 per μm, at 4.56 eV.", "Up to 11 eV, the mean ε₂, smoothed, has 7 peaks, of which the lowest in energy and the most prominent are 2.5 at 4.8 eV, 2.3 at 7.6 eV, 2.7 at 8.9 eV and 2.2 at 10.1 eV.", "The shift exceeds the gap that it corrects, so the strength of the absorption near the edge is uncertain. Local fields would lower the index and the absorption most for light polarised perpendicular to its layers. In our tests on four layered semiconductors, that index less the one within the layers was 0.2 to 0.6 too high, so a large birefringence may be half the real one, and a small one many times too small or of the wrong sign. With an empty 5f shell, the real absorption can begin far under HSE06's gap. UO₃'s begins about 1 eV under it (Wei et al., Chem. Sci. 16, 6744, 2025), and uranyl salts absorb from 2.5 eV (Skrodzki et al., Sci. Rep. 8, 11629, 2018), though our HSE06 gives UO₂F₂ a gap of 5.0 eV. If p, d or f levels of Np form a band edge, spin–orbit coupling mixes them, which can brighten a weak or forbidden transition, though not one that parity forbids, and can shrink the spread between polarisations. r²SCAN+rVV10 misplaces the f levels of Np, so the transitions from or to them are unreliable.", "Spin–orbit coupling, which is left out, narrows the least direct gap by 0.38 eV, and may move the onsets by as much."]}, "run_times": {"this_property": ["HSE06 single point with band energies (60 atoms, 18 k-points, bands at 4 k-points): 5.0 min on 16 vCPUs (AMD EPYC).", "r²SCAN+rVV10 single point with independent-particle optics, 2 runs (60 atoms, 45 k-points): 41 s (1 k-point for the optics, 100 empty bands) and 9.4 min (162 empty bands) on 16 vCPUs (AMD EPYC).", "Together these used 4.0 vCPU-hours."]}}